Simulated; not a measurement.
{"formula": "C12H15N3O", "space_group": "P-1", "property": "spin–orbit splittings at the band edges", "method": {"name": "r²SCAN with spin–orbit coupling", "program": "dft", "known_error": "In our tests on 11 semiconductors with no atom heavier than tellurium, r²SCAN's split-off energies were typically 5% under the measured ones (in Carrier and Wei, arXiv:cond-mat/0403409), while its gaps are usually too narrow, and its spin splittings have had only one test against measurement (Sakano et al., arXiv:1205.3005)."}, "notes": ["The bands, and so the gap, were made self-consistent with spin–orbit coupling, with no atom moved.", "The crystal has an inversion, which with time reversal keeps every level twofold, so no band's spins are split.", "Coordinates of k are in the reciprocal axes of the conventional cell.", "The remaining notes are on the crystal's structure and ground state.", "In a crystal of molecules, the gap in r²SCAN+rVV10 was typically 35 to 45% narrower than by G₀W₀ in our tests."], "values": {"r²SCAN_gap_without_the_coupling_eV": 3.48, "r²SCAN_gap_with_the_coupling_eV": 3.48, "valence_top_at": "zone-boundary point k = (0, 0.5, 0)", "conduction_bottom_at": "zone-boundary point k = (0.5, −0.5, 0.5)", "valence_spin_splitting_meV": 0, "valence_spin_splitting_coefficient_α_eV_Å": 0, "conduction_spin_splitting_meV": 0, "conduction_spin_splitting_coefficient_α_eV_Å": 0}, "structure": {"cell": {"a": 5.931, "b": 6.56, "c": 14.028, "alpha": 96.96, "beta": 90.91, "gamma": 100.57}, "sites": [["C", "2i", -0.0138, 0.2232, 0.1229], ["C", "2i", 0.0561, 0.8658, 0.7927], ["C", "2i", 0.0508, 0.9129, 0.3318], ["C", "2i", 0.0761, 0.7967, 0.5652], ["C", "2i", 0.0785, 0.3141, 0.6921], ["C", "2i", 0.0967, 0.0209, 0.2427], ["C", "2i", 0.1826, 0.2043, 0.0716], ["C", "2i", 0.2262, 0.3049, 0.9815], ["C", "2i", 0.2928, 0.0007, 0.1919], ["C", "2i", 0.3214, 0.2922, 0.6721], ["C", "2i", 0.3356, 0.0923, 0.108], ["C", "2i", 0.5214, 0.4589, 0.7023], ["H", "2i", 0.0255, 0.4181, 0.6439], ["H", "2i", 0.0563, 0.3811, 0.7656], ["H", "2i", 0.1357, 0.6902, 0.9037], ["H", "2i", 0.0733, 0.2684, 0.9335], ["H", "2i", 0.2094, 0.8459, 0.7541], ["H", "2i", 0.2115, 0.9236, 0.3726], ["H", "2i", 0.224, 0.5694, 0.4956], ["H", "2i", 0.2708, 0.4752, 0.9982], ["H", "2i", 0.367, 0.2522, 0.9424], ["H", "2i", 0.3205, 0.5817, 0.3253], ["H", "2i", 0.4143, 0.8089, 0.5313], ["H", "2i", 0.4152, 0.9156, 0.2193], ["H", "2i", 0.4924, 0.0785, 0.071], ["H", "2i", 0.5, 0.6047, 0.6761], ["H", "2i", 0.4618, 0.5087, 0.2191], ["O", "2i", 0.1234, 0.305, 0.4388], ["N", "2i", 0.1165, 0.9997, 0.6076], ["N", "2i", 0.2571, 0.7185, 0.5305], ["N", "2i", 0.3364, 0.1167, 0.6231]], "relaxed_in": "r²SCAN+rVV10", "starting_structure": "a measured one from the Crystallography Open Database"}, "ground_state": {"method": "r²SCAN+rVV10", "program": "dft", "energy_above_hull_meV_per_atom": 154, "magnetic_order": "none"}, "notes_on_the_results": {"notes": ["Without the coupling, neither edge is a threefold level that lies clear of the other bands, so no split-off energy is given.", "The remaining notes are on the crystal's structure and ground state.", "Its volume ends 8% smaller than in the measured structure from which it began. The calculation leaves out thermal and zero-point expansion."]}, "run_times": {"this_property": ["r²SCAN single point, 2 runs (62 atoms): 6 s (18 k-points) and 17 s (80 k-points) on 16 vCPUs (AMD EPYC).", "r²SCAN single point with band energies, 2 runs (62 atoms, 18 k-points): 9 s (bands at 29 k-points) and 46 s (bands at 84 k-points) on 16 vCPUs (AMD EPYC).", "r²SCAN+SOC single point with band energies (62 atoms, 18 k-points, with a search for the band edges over many further k-points): 26 s on 16 vCPUs (AMD EPYC).", "Together these used 28 vCPU-minutes."]}}